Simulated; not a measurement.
{"formula": "SrPuCl4", "space_group": "C2/c", "property": "band gap", "method": {"name": "HSE06, without phonons or spin–orbit coupling", "program": "dft", "known_error": "We have no test on such magnets, and in our tests on four magnetic dioxides of actinides HSE06 missed the measured gap by 0.3 eV on average."}, "notes": ["Spin–orbit coupling, which is left out, splits the 5f bands of plutonium, and may change this gap markedly.", "HSE06 with spin–orbit coupling isn't set up here for magnets.", "Coordinates of k are in the reciprocal axes of the conventional cell.", "The remaining notes are on the crystal's structure and ground state.", "A partly filled 5f shell has several states in r²SCAN, and a calculation can end in one that is up to 0.1 eV per atom above the lowest, with another gap and another ranking of the magnetic orders. In our tests, r²SCAN put plutonium's dihalides, Pu₂Cl₅ and Pu₂Br₅ 50 to 150 meV per atom below mixtures of the metal and the trihalide. That is doubtful, since a study of the phase diagram of Pu and PuCl₃ found no lower chloride (Los Alamos report LADC-5728).", "r²SCAN puts the filled 5f levels of plutonium too high and the empty ones too low, so the real gap may be much wider than r²SCAN's, as it was by 1.5 to 2 eV in our tests of three dioxides.", "The ground state's two gaps alone don't show whether spin–orbit coupling has inverted the bands.", "r²SCAN+rVV10 can choose the wrong magnetic order, or give one to a crystal that really has none."], "caution": "Some of these results are doubtful; see the notes after them.", "values": {"band_gap_eV": 1.48, "gap_type": "direct", "valence_top_at": "zone-boundary point k = (0.5, 0.5, 0)", "conduction_bottom_at": "zone-boundary point k = (0.5, 0.5, 0)", "least_direct_gap_eV": 1.48, "band_gap_with_spin_orbit_eV": null}, "structure": {"cell": {"a": 9.036, "b": 12.874, "c": 6.633, "beta": 124.11}, "sites": [["Sr", "4e", 0, 0.1367, 0.25], ["Pu", "4e", 0, 0.5038, 0.25], ["Cl", "8f", 0.1175, 0.3219, 0.5782], ["Cl", "8f", 0.1941, 0.0584, 0.7594]], "relaxed_in": "r²SCAN+rVV10", "starting_structure": "a calculated one, made by putting other elements into a structure from the Materials Project or the Crystallography Open Database and relaxing it with the learned potential PET-OMat"}, "ground_state": {"method": "r²SCAN+rVV10", "program": "dft", "energy_above_hull_meV_per_atom": 0, "band_gap_eV": 0.63, "band_gap_with_spin_orbit_eV": 0.31, "magnetic_order": "ferromagnetic", "kind_of_order_is_decided_in_this_method": false}, "notes_on_the_results": {"notes": ["Both edges belong to the majority spin.", "The valence bands are as high at the zone-boundary point k = (0, 1, 0), to within 0.01 eV.", "HSE06's state is the lower of two that were found with the d or f orbitals filled differently, by 14 meV per atom.", "The remaining notes are on the crystal's structure and ground state.", "The ground state's moments on plutonium are the spins alone, without the orbital moments that spin–orbit coupling brings. The real moments on plutonium, and their order, may be quite different, or they may vanish.", "The magnetic order is undecided, since the lowest states are too close to rank with confidence."]}, "run_times": {"this_property": ["HSE06 single point with band energies, 2 runs (12 atoms, 24 k-points, bands at 5 k-points, spin-polarised): 6.0 to 11 min each on 16 vCPUs (Intel Xeon).", "PBEsol+U single point, 2 runs (12 atoms, 12 k-points, spin-polarised): 18 to 53 s each on 4 vCPUs (Intel Xeon).", "PBEsol+U search for the lowest filling of the orbitals (12 atoms, 12 k-points, spin-polarised, light settings): 76 s on 4 vCPUs (Intel Xeon).", "Together these used 4.6 vCPU-hours."]}}